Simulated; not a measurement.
{"formula": "Na4InRh3O8", "space_group": "R-3m", "property": "relaxed structure and formation energy", "method": {"name": "r²SCAN", "program": "dft", "known_error": "On oxides and halides in our tests, it missed measured formation enthalpies by 0.07 eV per atom and volumes by 1% on average. Its competing phases and elements may have used any of our builds. Put on one zero, their energies agreed within 0.13 meV per atom in nine of ten, but about one magnetic run in fifty ended in another state."}, "notes": ["A learned potential took the relaxation's first steps, and DFT finished it. No distortion of lower symmetry was looked for, except any that an order of spins or orbitals brings, so the crystal may be unstable against one.", "The hull is built from a list of measured and predicted phases of these elements, in the same method. Most of those were relaxed by a learned potential and then loosely by DFT, which in a few left the potential's cell as it was.", "In our tests the cohesive energies of 22 transition metals missed by 0.4 eV per atom on average, and a compound carries its elements' errors in proportion.", "A label such as Na1 counts that element's sites, in the structure's order.", "The formation energy is relative to bcc Na, tetragonal In, fcc Rh and O₂ molecules.", "Our list of phases has no other structure of this formula, so none was compared.", "The gap of an oxide of Zn, Cd, In or tetravalent Sn in r²SCAN is often half the real one."], "caution": "Some of these results are doubtful; see the notes after them.", "values": {"formation_energy_eV_per_atom": -1.468, "energy_above_hull_meV_per_atom": 15, "cohesive_energy_eV_per_atom": 4.33, "band_gap_eV": 1.69, "density_g_per_cm3": 6.0, "volume_Å3_per_atom": 11.13, "magnetic_order": "none", "dimensions_of_bonding": 3, "is_polar": false, "nearest_neighbours_Å": {"Rh–O": 2.08, "In–O": 2.17, "Na–O": 2.32}, "neighbours": {"Na1": "6 O at 2.32 Å [NaO₆ octahedron, angles 82 to 98°]", "Na2": "6 O (4 at 2.39 and 2 at 2.41 Å) [NaO₆ octahedron, angles 82 to 98°]", "In": "6 O at 2.17 Å [InO₆ octahedron, angles 83 to 97°]", "Rh": "6 O (2 at 2.08 and 4 at 2.09 Å) [RhO₆ octahedron, angles 82 to 98°]", "O1": "3 Rh at 2.08 Å and 3 Na at 2.41 Å", "O2": "2 Rh at 2.09 Å, 1 In at 2.17 Å and 3 Na (1 at 2.32 and 2 at 2.39 Å)"}, "shortest_distances_of_other_pairs_Å": {"Na–Na": 3.14, "In–Rh": 3.14, "Rh–Rh": 3.14, "Na–In": 3.18, "Na–Rh": 3.18}, "lowest_mixture_of_other_formulas": [{"formula": "NaRhO2", "space_group": "R-3m", "share_of_atoms": 0.75, "formation_energy_eV_per_atom": -1.351, "structure_is_from": "the Materials Project"}, {"formula": "NaInO2", "space_group": "R-3m", "share_of_atoms": 0.25, "formation_energy_eV_per_atom": -1.88, "structure_is_from": "the Materials Project"}], "energy_above_that_mixture_meV_per_atom": 15}, "structure": {"cell": {"a": 6.278, "c": 15.659}, "sites": [["Na", "3a", 0, 0, 0], ["Na", "9e", 0.5, 0, 0], ["In", "3b", 0, 0, 0.5], ["Rh", "9d", 0.5, 0, 0.5], ["O", "6c", 0, 0, 0.2319], ["O", "18h", 0.1608, 0.8392, 0.0972]], "relaxed_in": "r²SCAN", "before_relaxation": {"source": "a calculated one from the Alexandria database", "space_group": "R-3m", "cell": {"a": 6.382, "c": 15.884}, "sites": [["Na", "3a", 0, 0, 0], ["Na", "9e", 0.5, 0, 0], ["In", "3b", 0, 0, 0.5], ["Rh", "9d", 0.5, 0, 0.5], ["O", "6c", 0, 0, 0.231], ["O", "18h", 0.1605, 0.8395, 0.0977]]}}, "notes_on_the_results": {"notes": ["Through its 6 O, Na1 shares edges with 6 Na and 6 Rh, and corners with 6 In. Through its 6 O, Na2 shares edges with 6 Na, 2 In and 4 Rh, and corners with 6 Rh. Through its 6 O, In shares edges with 6 Na and 6 Rh, and corners with 6 Na. Through its 6 O, Rh shares edges with 6 Na, 2 In and 4 Rh, and corners with 6 Na.", "No moments survive from a start with parallel spins.", "Whether the band gap is direct is left open, since the calculated cell is nearly 4 copies of a smaller one, whose bands it folds together."]}, "run_times": {"relaxation_and_ground_state": ["The learned potential PET-MAD, first guess at the structure, which DFT may not use (16 atoms): 6 s on 4 vCPUs (AMD EPYC).", "r²SCAN single point, 2 runs (16 atoms): 16 s (6×6×6 k-mesh) and 26 s (4×4×4 k-mesh, spin-polarised) on 4 vCPUs (Intel Xeon).", "r²SCAN relaxation (16 atoms, 4×4×4 k-mesh, 6 steps): 19 s on 4 vCPUs (Intel Xeon).", "r²SCAN single point with band energies, 3 runs (16 atoms, 4×4×4 k-mesh): from 8 s (bands at 18 k-points) to 16 s (bands at 22 k-points) on 4 vCPUs (Intel Xeon), summing to 40 s.", "Together these used 7.1 vCPU-minutes."]}}